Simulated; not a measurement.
{"formula": "Y4SnAsS2", "space_group": "Imma", "property": "orbital make-up of the electronic states", "method": {"name": "r²SCAN, with Löwdin's projections of the states", "program": "our DFT code", "known_error": "In our tests on 61 crystals, our DFT code and VASP agreed within 0.05 eV on a centre and 1 point on a share nine times in ten, but another choice of orbitals often changes a share by 10 to 60% of itself, and typically moves a centre by 0.1 eV, or by 0.3 for an early metal's d and 0.7 for a metal's p."}, "notes": ["Our DFT code projects the states on free atoms' orbitals, made orthogonal by Löwdin's method, and our own script averages over energy, so counts and shares are approximate.", "A shell's centre is the mean energy of the middle 80% of its filled states, over all its element's atoms, and its marks are the means around their 10% and 90% points. Its count includes its share of the bonds, so a formally empty shell has one too.", "Energies are from the Fermi level, and states are counted down to −17 eV. A shell may have gaps between its marks, so its centre is a mean and needn't be a level. Weight in a distant band can pull a mark far out, and the centre too.", "Densities of states are of both spins, and are converged to about 5%, except beside narrow peaks and in dips. Those at the Fermi level are averaged over about 0.1 eV, so beside a steep edge they take in its tail.", "The rest of the states lies in shells that aren't named, such as most elements' outer s, or in no orbital, as between the atoms. Most metals' empty p shells aren't projected on, so their neighbours' counts and shares take in part of that weight.", "The d shell of Y is wide enough to take in part of the neighbours' states, so its weight in the filled states and at the Fermi level can be too high.", "These states are calculated without spin–orbit coupling, which would split Sn 5p."], "structure": {"cell": {"a": 8.185, "b": 8.209, "c": 11.614}, "sites": [["Y", "8h", 0, 0.0102, 0.7498], ["Y", "8i", 0.251, 0.25, 0.5038], ["Sn", "4c", 0.25, 0.25, 0.25], ["As", "4a", 0, 0, 0], ["S", "4b", 0, 0, 0.5], ["S", "4d", 0.25, 0.25, 0.75]], "relaxed_in": "r²SCAN", "starting_structure": "a calculated one from the Alexandria database"}, "values": {"filled_shells": {"Y 4d": {"electrons_per_atom": 2.0, "centre_eV": null, "lower_mark_eV": null, "upper_mark_eV": -0.7}, "Sn 5s": {"electrons_per_atom": 1.3, "centre_eV": -7.51, "lower_mark_eV": -7.9, "upper_mark_eV": -5.9}, "Sn 5p": {"electrons_per_atom": 3.2, "centre_eV": -1.79, "lower_mark_eV": -3.7, "upper_mark_eV": -0.8}, "As 4s": {"electrons_per_atom": 1.5, "centre_eV": -11.17, "lower_mark_eV": -11.3, "upper_mark_eV": -10.7}, "As 4p": {"electrons_per_atom": 4.0, "centre_eV": -3.08, "lower_mark_eV": -4.1, "upper_mark_eV": -2.0}, "S 3p": {"electrons_per_atom": 4.7, "centre_eV": -5.04, "lower_mark_eV": -5.8, "upper_mark_eV": -4.0}}, "states_at_the_fermi_level_per_eV_per_atom": 0.29, "mean_states_per_eV_per_atom_in_ranges_from_the_fermi_level": {"−1.5 to 0 eV": 0.31, "−0.3 to 0 eV": 0.26, "0 to 0.3 eV": 0.33, "0 to 1.5 eV": 0.44}, "shares_at_the_fermi_level_percent": {"Y 4d": 73, "Sn 5p": 12, "S 3p": 5, "As 4p": 3, "the rest": 6}, "states_at_the_fermi_level_per_eV_per_atom_of_its_element": {"Y 4d": 0.43, "Sn 5s": 0.002, "Sn 5p": 0.28, "As 4s": 0.002, "As 4p": 0.074, "S 3p": 0.061}}, "ground_state": {"method": "r²SCAN", "program": "our DFT code", "energy_above_hull_meV_per_atom": 61, "magnetic_order": "none"}, "notes_on_the_results": {"notes": ["Part of Y 4d lies far down, among the s bands, which pull its lower mark down to −9.1 eV, and can pull its centre too, which comes out at −3.29 eV, so neither is given as a value.", "Within 1.5 eV of the Fermi level the density of states, per eV and atom and averaged over about 0.1 eV, is highest (0.68) at −1.45 eV. It stays above half of that from −2.12 to −1.02 eV, which reaches beyond those 1.5 eV. Within 1.5 eV of the Fermi level it is lowest (0.15) at −0.40 eV."]}, "run_times": {"this_property": ["Our DFT code, r²SCAN single point with density of states (16 atoms, 6×6×6 k-mesh, 12×12×12 k-mesh for the density of states): 58 s on 16 vCPUs (AMD EPYC)."]}}